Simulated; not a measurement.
{"formula": "Ba4PtO6", "space_group": "R-3c", "property": "large polarons", "method": {"name": "r²SCAN, by Fröhlich's model and Feynman's solution of it, from the band masses, the Born charges and the vibrations at Γ", "program": "dft", "known_error": "In our tests on six simple semiconductors and halides, the electrons' coupling lay within 20% of the value that follows from measurements in five (listed by Devreese, arXiv:cond-mat/0004497) and was half of it in CuCl (whose measured phonon we took from memory), and holes, edges of d or f bands and compounds of Pb, Bi or Po weren't tested."}, "notes": ["Spin–orbit coupling is left out. Where an edge is made of the levels of Pt, other than s levels, it can change that carrier's mass severalfold, and the other values change with the mass.", "Masses are in electron masses, at the polar phonons' energy from each band edge, and α is the Fröhlich coupling. The model leaves out short-range forces, which can trap a carrier whatever its α.", "Here k is in the reciprocal vectors of the cell that is given.", "The remaining notes are on the crystal's structure and ground state.", "In our tests on compounds of Rh, Ir, Pd, Pt or Au with oxygen or a halogen, the gap in r²SCAN was typically 30 to 50% narrower than HSE06's, which may itself be too wide."], "values": {"electron_frohlich_coupling": 5.03, "electron_polaron_binding_meV": 220, "electron_polaron_mass_m_e": null, "hole_frohlich_coupling": 3.75, "hole_polaron_binding_meV": 161, "hole_polaron_mass_m_e": 3.5, "mean_longitudinal_polar_phonon_meV": 41}, "structure": {"cell": {"a": 10.244, "c": 12.706}, "sites": [["Ba", "6a", 0, 0, 0.25], ["Ba", "18e", 0.3689, 0, 0.25], ["Pt", "6b", 0, 0, 0], ["O", "36f", 0.0217, 0.1769, 0.4057]], "relaxed_in": "r²SCAN", "starting_structure": "a measured one from the Crystallography Open Database"}, "ground_state": {"method": "r²SCAN", "program": "dft", "energy_above_hull_meV_per_atom": 0, "magnetic_order": "none"}, "notes_on_the_results": {"notes": ["ε∞ is 4.55 and ε₀ is 17.7, and 1/ε∞ − 1/ε₀, as a mean over directions, is 0.163. The longitudinal polar modes that screen most lie between 19 and 65 meV. One mean stands for them only roughly.", "Electrons, at a point near k = (0.32, 0.32, 0): the conductivity mass is 2.0, and α uses ⟨√m⟩² = 2.6. Summed over the polar modes, α is 5.03, and with a mean phonon of 41 meV the length √(ħ/2mω) is 6.0 Å. The polaron is bound by 220 meV, and its mass is 15. With the band's anisotropy, the coupling adds to the polaron's mass, to first order, as α = 7.23 would in a round band. By direction and band, the masses run from about 0.73 to 16 or more, so one mass stands for them only roughly. The polaron's mass counts as no value, since at so strong a coupling it rises steeply with any error in α, and the carrier may trap itself.", "Holes, at Γ: the conductivity mass is 1.5, and α uses ⟨√m⟩² = 1.4. Summed over the polar modes, α is 3.75, and with a mean phonon of 41 meV the length √(ħ/2mω) is 8.0 Å. The polaron is bound by 161 meV, and its mass is 3.5.", "Each band within 0.12 eV of an edge is calculated out to 0.4 Å⁻¹ from it, and interpolated smoothly between the calculated directions. The conductivity mass is from the carriers' mean squared speed in those bands, by Boltzmann's weights. Their kT is set to two fifths of the phonons' energy, so that a parabolic band's current would be carried at that energy.", "For the coupling and the range of masses, a band is taken as a parabola in each direction, which understates α and the polaron's mass where it flattens further out. Where it doesn't reach the phonons' energy, the parabola is fitted where it comes nearest to that, and is rough. In the coupling, a split-off band counts by its Boltzmann factor at 300 K, or is left out if it's over 0.04 eV away and flat in some direction. A polaron's mass is the conductivity mass times the factor that Feynman's whole solution gives for the ellipsoid that best fits its band."]}, "run_times": {"this_property": ["r²SCAN DFPT Γ-point phonons, permittivity and Born charges with their ground state (22 atoms, 54 k-points, 54-point k-mesh for the density and further k-points of its own for the field's response): 72 s on 16 vCPUs (AMD EPYC).", "r²SCAN single point with band energies, 2 runs (22 atoms, 32 k-points): 10 s (bands at 56 k-points) and 30 s (bands at 196 k-points) on 16 vCPUs.", "Together these used 30 vCPU-minutes."]}}